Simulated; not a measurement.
{"formula": "AlN", "space_group": "P4_2/mnm", "property": "band gap", "method": {"name": "HSE06, without phonons or spin–orbit coupling, but for the values that name the coupling", "program": "dft"}, "notes": ["Coordinates of k are in the reciprocal axes of the conventional cell."], "caution": "The crystal's structure or ground state is in some doubt; see the notes after the results.", "structure": {"cell": {"a": 5.286, "c": 3.1}, "sites": [["Al", "4f", 0.1768, 0.1768, 0], ["N", "4g", 0.1848, 0.8152, 0]], "relaxed_in": "r²SCAN", "starting_structure": "a calculated one from the Open Quantum Materials Database"}, "values": {"band_gap_eV": 5.2, "gap_type": "direct", "valence_top_at": "Γ", "conduction_bottom_at": "Γ", "least_direct_gap_eV": 5.2, "band_gap_with_spin_orbit_eV": 5.2}, "measured": ["Measured on AlN (adamantine, P63mc): band gap 6.2 eV (300 K).", "Measured on AlN (2H, P63mc): band gap 6.2 eV (300 K).", "Measured on AlN (F-43m): smallest direct gap 5.93 eV (film, spectroscopic ellipsometry)."], "ground_state": {"method": "r²SCAN", "program": "dft", "energy_above_hull_meV_per_atom": 33, "band_gap_eV": 4.48, "magnetic_order": "none"}, "notes_on_the_results": {"notes": ["The valence bands are as high at a point near k = (0.07, 0.07, 0), to within 0.01 eV.", "Spin–orbit coupling doesn't change the gap in r²SCAN on this structure, and so is taken not to change HSE06's.", "The remaining notes are on the crystal's structure and ground state.", "The crystal lies 33 meV per atom above another structure of this formula, a measured one (COD 9008860) in space group P6_3mc."], "on_the_method": {"known_error": "In our tests on crystals other than halides to which it gave 4 to 6 eV, HSE06 missed 14 measured band gaps by 0.4 eV on average, nearly always too narrow, and 28 edges of absorption by as much, either way."}}, "run_times": {"this_property": ["HSE06 single point with band energies (8 atoms, 54 k-points, bands at 1 k-point): 7 s on 16 vCPUs (AMD EPYC).", "r²SCAN+SOC single point with band energies (8 atoms, 90 k-points, with a search for the band edges over many further k-points): 4 s on 16 vCPUs (AMD EPYC).", "Together these used 2.9 vCPU-minutes.", "Of these, the runs added for a study of the band edges with spin–orbit coupling (methods run: r²SCAN+SOC) used 64 vCPU-seconds.", "A calculation may also rest on runs that weren't added for it."]}}